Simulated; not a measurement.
{"formula": "K4MgBr6", "space_group": "R-3c", "property": "phonon spectrum", "method": {"name": "harmonic phonons by finite displacements in r²SCAN+rVV10", "program": "The DFT code for the forces and phonopy 4.13 for the interpolation, with our own scripts for the force constants and sums", "known_error": "In our tests of r²SCAN on insulators without moments, the highest optical frequency at Γ, without any longitudinal shift, was typically 1.3% from the measured one (91 crystals) and the entropy at 298 K 1.2% (62), with nine in ten within about 6 and 4%, but one soft polar mode was 30% too low."}, "notes": ["The force constants are from frozen waves at 4 distinct wavevectors, on a superlattice that is at least 17 Å across.", "The LO–TO splitting is from Born charges and ε∞ found by perturbation theory with r²SCAN.", "The optical frequencies at Γ are without the shift of the longitudinal modes.", "The sums over the modes are given whether or not the crystal survives to each temperature, and leave out anharmonicity and thermal expansion.", "An instability between the calculated wavevectors could be missed, as could a weak one to a uniform strain.", "The Debye temperature is that of a Debye spectrum with the same mean frequency, and can lie far from the usual one, which rests on the sound waves.", "The dispersion's lines are in the reciprocal axes of the conventional cell, and run from Γ up to the wave that doubles the primitive cell. A point with * is interpolated, which is least sure for the lowest branches, and can make a real mode imaginary. At ζ = 0 the longitudinal modes have their shift for that direction.", "Wavevectors q are in the reciprocal axes of the conventional cell.", "The remaining notes are on the crystal's structure and ground state.", "The gap of a halide in r²SCAN+rVV10 is typically 25 to 35% too narrow, by our tests."], "values": {"has_imaginary_modes": false, "highest_frequency_cm-1": 251, "optical_frequencies_at_gamma_cm-1": [29, 29, 53, 57, 58, 58, 59, 62, 68, 68, 70, 70, 74, 76, 80, 80, 82, 83, 83, 86, 86, 86, 86, 93, 93, 95, 95, 95, 96, 97, 98, 98, 102, 102, 107, 108, 108, 111, 111, 111, 111, 114, 120, 122, 122, 125, 129, 129, 133, 135, 135, 140, 140, 140, 141, 165, 177, 216, 216, 226, 227, 227, 229], "highest_longitudinal_frequency_at_gamma_cm-1": 251, "frequencies_at_zone_boundary_cm-1": {"q = (1/2, 0, 1/2)": [29, 29, 32, 32, 50, 50, 52, 52, 54, 54, 57, 57, 67, 67, 71, 71, 75, 75, 82, 82, 83, 83, 87, 87, 88, 88, 92, 92, 94, 94, 95, 95, 98, 98, 99, 99, 105, 105, 107, 107, 109, 109, 115, 115, 118, 118, 123, 123, 129, 129, 131, 131, 133, 133, 137, 137, 145, 145, 175, 175, 222, 222, 226, 226, 243, 243], "q = (0, 1/2, 1)": [31, 36, 39, 43, 44, 47, 47, 52, 57, 57, 63, 64, 66, 67, 73, 73, 74, 75, 77, 78, 78, 82, 83, 86, 87, 88, 91, 91, 92, 94, 94, 94, 96, 98, 101, 104, 105, 105, 106, 108, 108, 109, 111, 113, 117, 120, 123, 125, 127, 130, 130, 132, 133, 134, 134, 136, 144, 150, 165, 181, 218, 220, 228, 237, 246, 247], "q = (0, 0, 3/2)": [43, 43, 45, 45, 45, 45, 50, 50, 51, 51, 51, 51, 74, 74, 74, 74, 77, 77, 78, 78, 78, 78, 89, 89, 90, 90, 90, 90, 92, 92, 92, 92, 95, 95, 102, 102, 102, 102, 102, 102, 112, 112, 112, 112, 122, 122, 124, 124, 124, 124, 127, 127, 135, 135, 135, 135, 145, 145, 171, 171, 234, 234, 234, 234, 241, 241]}, "dispersion_cm-1": {"(ζ, 0, 0)": {"ζ = 0": [0, 0, 0, 29, 29, 53, 57, 57, 58, 59, 62, 68, 69, 70, 70, 74, 76, 80, 82, 82, 83, 83, 86, 86, 86, 87, 93, 93, 95, 95, 96, 97, 98, 98, 102, 102, 102, 107, 108, 110, 111, 111, 111, 112, 114, 120, 122, 125, 127, 129, 129, 133, 135, 140, 140, 140, 141, 151, 165, 177, 216, 222, 226, 227, 229, 250], "ζ = 3/4*": [34, 37, 39, 39, 46, 48, 49, 50, 53, 57, 59, 61, 66, 68, 71, 73, 77, 77, 79, 80, 80, 83, 84, 85, 87, 90, 90, 91, 91, 93, 95, 96, 97, 98, 100, 101, 102, 105, 106, 107, 107, 110, 111, 115, 117, 120, 123, 124, 127, 128, 131, 131, 133, 134, 135, 136, 143, 149, 166, 180, 221, 226, 231, 236, 243, 244], "ζ = 3/2": [31, 36, 39, 43, 44, 47, 47, 52, 57, 57, 63, 64, 66, 67, 73, 73, 74, 75, 77, 78, 78, 82, 83, 86, 87, 88, 91, 91, 92, 94, 94, 94, 96, 98, 101, 104, 105, 105, 106, 108, 108, 109, 111, 113, 117, 120, 123, 125, 127, 130, 130, 132, 133, 134, 134, 136, 144, 150, 165, 181, 218, 220, 228, 237, 246, 247]}, "(ζ, ζ, 0)": {"ζ = 0": [0, 0, 0, 29, 29, 53, 57, 57, 58, 59, 62, 68, 69, 70, 70, 74, 76, 80, 82, 82, 83, 83, 86, 86, 86, 87, 93, 93, 95, 95, 96, 97, 98, 98, 102, 102, 102, 107, 108, 110, 111, 111, 111, 112, 114, 120, 122, 125, 127, 129, 129, 133, 135, 140, 140, 140, 141, 151, 165, 177, 216, 222, 226, 227, 229, 250], "ζ = 1/3*": [28, 31, 32, 43, 44, 47, 50, 52, 52, 58, 63, 64, 66, 67, 68, 72, 74, 77, 81, 81, 81, 82, 84, 85, 86, 91, 91, 92, 93, 93, 96, 96, 99, 100, 100, 102, 103, 104, 105, 108, 109, 110, 112, 115, 116, 119, 122, 124, 127, 129, 131, 133, 134, 134, 135, 137, 143, 150, 165, 180, 221, 222, 225, 234, 242, 247], "ζ = 1/2": [31, 36, 39, 43, 44, 47, 47, 52, 57, 57, 63, 64, 66, 67, 73, 73, 74, 75, 77, 78, 78, 82, 83, 86, 87, 88, 91, 91, 92, 94, 94, 94, 96, 98, 101, 104, 105, 105, 106, 108, 108, 109, 111, 113, 117, 120, 123, 125, 127, 130, 130, 132, 133, 134, 134, 136, 144, 150, 165, 181, 218, 220, 228, 237, 246, 247]}, "(0, 0, ζ)": {"ζ = 0": [0, 0, 0, 29, 29, 53, 57, 57, 57, 59, 62, 68, 68, 70, 70, 74, 76, 80, 80, 82, 83, 83, 86, 86, 86, 86, 93, 93, 95, 95, 95, 97, 98, 98, 102, 102, 105, 107, 108, 108, 111, 111, 111, 111, 114, 122, 122, 124, 125, 129, 129, 133, 135, 135, 140, 140, 140, 141, 177, 189, 216, 216, 227, 227, 229, 251], "ζ = 3/4*": [29, 29, 42, 42, 46, 47, 48, 50, 53, 53, 60, 60, 68, 68, 69, 78, 78, 78, 80, 80, 80, 86, 86, 88, 88, 89, 90, 90, 93, 93, 94, 95, 97, 97, 100, 100, 102, 103, 107, 107, 109, 109, 112, 112, 118, 120, 127, 127, 128, 128, 128, 131, 131, 133, 137, 137, 142, 147, 167, 184, 221, 221, 234, 236, 236, 247], "ζ = 3/2": [43, 43, 45, 45, 45, 45, 50, 50, 51, 51, 51, 51, 74, 74, 74, 74, 77, 77, 78, 78, 78, 78, 89, 89, 90, 90, 90, 90, 92, 92, 92, 92, 95, 95, 102, 102, 102, 102, 102, 102, 112, 112, 112, 112, 122, 122, 124, 124, 124, 124, 127, 127, 135, 135, 135, 135, 145, 145, 171, 171, 234, 234, 234, 234, 241, 241]}}, "density_of_states": {"bin_width_cm-1": 20, "percent_of_modes": [0, 5, 11, 13, 23, 17, 16, 3, 3, 0, 1, 6, 2]}, "mean_frequency_cm-1": 107, "mean_frequency_by_element_cm-1": {"K": 107, "Mg": 213, "Br": 89}, "debye_temperature_of_the_mean_frequency_K": 205, "widest_gap_cm-1": 27, "branch_groups": [{"branches": 58, "range_cm-1": [0, 151], "kinetic_energy_percent": {"Br": 61, "K": 38}}, {"branches": 2, "range_cm-1": [165, 189], "kinetic_energy_percent": {"K": 79, "Br": 16}}, {"branches": 6, "range_cm-1": [216, 251], "kinetic_energy_percent": {"Mg": 87}}], "zero_point_energy_meV_per_atom": 19.9, "vibrational_free_energy_meV_per_atom": {"50 K": 19, "100 K": 11, "200 K": -18, "298 K": -59, "600 K": -228, "1000 K": -513}, "vibrational_entropy_J_per_K_mol_atoms": {"50 K": 7.9, "100 K": 19.6, "200 K": 35.0, "298 K": 44.6, "600 K": 61.8, "1000 K": 74.5}, "isochoric_heat_capacity_J_per_K_mol_atoms": {"50 K": 13.0, "100 K": 20.2, "200 K": 23.5, "298 K": 24.3, "600 K": 24.8, "1000 K": 24.9}, "isochoric_specific_heat_at_298_K_J_per_g_K": 0.405, "mean_on_site_force_constant_N_per_m": {"K": 29, "Mg": 69, "Br": 44}, "rms_displacement_along_one_axis_at_298_K_Å": {"K": 0.169, "Mg": 0.13, "Br": 0.148}, "rms_displacement_along_one_axis_at_0_K_Å": {"K": 0.069, "Mg": 0.062, "Br": 0.054}, "rms_displacement_by_axis_at_298_K_Å": {"K": {"c": 0.161, "perpendicular to c": 0.173}, "Mg": {"c": 0.126, "perpendicular to c": 0.132}, "Br": {"c": 0.145, "perpendicular to c": 0.149}}}, "structure": {"cell": {"a": 12.495, "c": 15.454}, "sites": [["K", "6a", 0, 0, 0.25], ["K", "18e", 0.3777, 0, 0.25], ["Mg", "6b", 0, 0, 0], ["Br", "36f", 0.032, 0.1904, 0.3992]], "relaxed_in": "r²SCAN+rVV10", "starting_structure": "a calculated one from the Alexandria database"}, "ground_state": {"method": "r²SCAN+rVV10", "program": "dft", "energy_above_hull_meV_per_atom": 0, "magnetic_order": "none"}, "notes_on_the_results": {"notes": ["The zone's boundary is listed only where a wave doubles the cell. The softest mode there has 73% of its kinetic energy on Br and 25% on K, and moves the atoms mostly perpendicular to c. K moves furthest."]}, "run_times": {"this_property": ["r²SCAN+rVV10 single point (22 atoms, 16 k-points): 33 s on 4 vCPUs (Intel Xeon).", "r²SCAN+rVV10 single point, 56 runs: from 6 s (22 atoms, 16 k-points) to 41 s (44 atoms, 8 k-points) on 16 vCPUs, summing to 15 min.", "r²SCAN DFPT permittivity and Born charges with their ground state (22 atoms, 3×3×3 k-mesh, further k-points of its own for the field's response): 36 s on 16 vCPUs (Intel Xeon).", "phonopy, phonon spectrum and thermal properties from given force constants (22 atoms): 4 s on 4 vCPUs (AMD EPYC).", "phonopy, phonon density of states from given force constants (22 atoms): 2 s on 4 vCPUs (AMD EPYC).", "phonopy, phonon dispersion from given force constants (22 atoms): 2 s on 4 vCPUs (AMD EPYC).", "Together these used 4.1 vCPU-hours."]}}